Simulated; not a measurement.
{"formula": "Mg3HgSe4", "space_group": "P-43m", "property": "Raman spectrum", "method": {"name": "harmonic modes at Γ, from force constants by displacements in r²SCAN+rVV10, and Born charges and Raman tensors by perturbation theory in r²SCAN, with Placzek's formula for a powder's areas at 532 nm and 300 K, off resonance", "program": "The DFT code, with our own scripts for the modes, their symmetries and their areas", "known_error": "In our tests on 40 insulators, half of 110 measured Raman lines were met within 1.4%, and nine in ten within 7%; the line of largest area was the one that is measured strongest in 8 of 10 crystals (whose spectra we took from memory), and no efficiency was set against a measured one."}, "notes": ["Strongest means of largest area. Widths aren't calculated, and a narrow line may stand taller.", "Only a few kinds of bond are examined in naming a mode's motion, so it may also stretch others.", "Stability away from Γ wasn't calculated.", "The values leave out spin–orbit coupling.", "The remaining notes are on the crystal's structure and ground state.", "The gap in r²SCAN+rVV10 is typically 20 to 30% too narrow, by our tests.", "With spin–orbit coupling a gap in r²SCAN+rVV10 is usually too narrow, so it needn't be nearer the real one than the gap without."], "caution": "Some of these results are doubtful; see the notes after them.", "structure": {"cell": {"a": 5.979}, "sites": [["Mg", "3c", 0, 0.5, 0.5], ["Hg", "1a", 0, 0, 0], ["Se", "4e", 0.2575, 0.2575, 0.2575]], "relaxed_in": "r²SCAN+rVV10", "starting_structure": "a calculated one, made by putting other elements into a structure from the Materials Project or the Crystallography Open Database and relaxing it with the learned potential PET-OMat"}, "values": {"lines_allowed_by_symmetry": 6, "strongest_line_cm-1": 173, "strongest_line_percent_of_area": 73, "strongest_line_efficiency_1e-9_per_cm_per_sr": 700, "total_efficiency_1e-9_per_cm_per_sr": 960, "lines": [{"frequency_cm-1": 39, "symmetry": "T2", "area_percent_of_strongest": null, "kinetic_energy_and_motion": "Hg 45%, Se 42%"}, {"frequency_cm-1": 151, "symmetry": "T2", "area_percent_of_strongest": 25, "kinetic_energy_and_motion": "Se 78%, Hg 20%; stretches Hg–Se"}, {"frequency_cm-1": 172, "symmetry": "E", "area_percent_of_strongest": 6, "kinetic_energy_and_motion": "Se 100%"}, {"frequency_cm-1": 173, "symmetry": "A1", "area_percent_of_strongest": 100, "kinetic_energy_and_motion": "Se 100%; stretches Hg–Se"}, {"frequency_cm-1": 282, "symmetry": "T2", "area_percent_of_strongest": "<1", "kinetic_energy_and_motion": "Mg 77%, Se 23%; stretches Mg–Se"}, {"frequency_cm-1": 302, "symmetry": "T2", "area_percent_of_strongest": 6, "kinetic_energy_and_motion": "Mg 96%; stretches Mg–Se"}], "optical_modes_by_where_symmetry_allows_them": {"Raman": "A1 + E", "Raman and infrared": "4T2", "neither Raman nor infrared": "2T1"}, "mean_electronic_permittivity": 5.33}, "ground_state": {"method": "r²SCAN+rVV10", "program": "dft", "energy_above_hull_meV_per_atom": 31, "magnetic_order": "none"}, "notes_on_the_results": {"notes": ["Its lines under 50 cm⁻¹ aren't counted among the strongest, in the shares or in the efficiencies. They lie close to the laser's own line, and their areas go nearly as the inverse square of an unsure frequency. As calculated, and in percent of the strongest line above 50 cm⁻¹, the area is 413 at 39 cm⁻¹.", "In the vibration at 173 cm⁻¹, with the largest move of an atom taken as 0.1 Å, the first-order changes of length include +0.03 Å for Mg–Se (2.56 Å long) and −0.10 Å for Hg–Se (2.67 Å long).", "With a least direct gap of only 1.84 eV in r²SCAN+rVV10, the Raman strengths are rough, and in our test a gap of 1.2 eV gave ZnO the wrong strongest line. They grow fast as a gap narrows, so any error in the gap shows in them, and a laser of 2.33 eV that is near the real gap, or above it, gives other strengths, by resonance.", "Polar modes are given at their transverse frequencies, with only the Raman area that is scattered within about 15 cm⁻¹ of those. Their longitudinal and oblique waves scatter at other frequencies, up to 329 cm⁻¹, and are left out of the lines, the total and the shares."]}, "run_times": {"this_property": ["r²SCAN+rVV10 finite-difference Γ-point phonons with their ground state (8 atoms, 5×5×5 k-mesh): 34 s on 16 vCPUs (AMD EPYC).", "r²SCAN DFPT permittivity and Born charges with their ground state (8 atoms, 5×5×5 k-mesh, further k-points of its own for the field's response): 42 s on 4 vCPUs (Intel Xeon 6975P-C).", "r²SCAN DFPT Raman tensors and χ⁽²⁾ with their ground state (8 atoms, 4×4×4 k-mesh, 6×6×6 k-mesh for the density and further k-points of its own for the field's response): 43 s on 16 vCPUs (AMD EPYC).", "Together these used 23 vCPU-minutes."]}}